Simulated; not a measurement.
{"formula": "Sc8RhAg2", "space_group": "C2/m", "property": "magnetic ground state among collinear orders", "method": {"name": "r²SCAN", "program": "dft", "known_error": "On metals with no moment on V to Ni or in an f shell in our tests, it told rightly whether a magnet has a net moment or is an antiferromagnet in 4 of 7, gave moments to 7 of 18 that have no magnetic order, and made weak magnets' moments several times too large. Its competing phases and elements may have used any of our builds. Put on one zero, their energies agreed within 0.13 meV per atom in nine of ten, but about one magnetic run in fifty ended in another state."}, "notes": ["The moments are spins alone, and a site's is that within a sphere whose radius is about 0.4 of its atom's shortest bond.", "A label such as Sc1 counts that element's sites, in the structure's order.", "The polarisation is averaged over about 0.1 eV."], "caution": "Some of these results are doubtful; see the notes after them.", "values": {"magnetic_order": "ferromagnetic", "kind_of_order_is_decided_in_this_method": false, "net_moment_μB_per_formula_unit": 0.84, "magnetisation_T": 0.041, "site_moments_μB": {"Sc1": 0.15, "Sc2": -0.03, "Sc4": 0.08, "Rh": 0.03}, "spin_polarisation_at_fermi_level_percent": 39, "list_of_orders": [{"order": "parallel spins", "energy_meV_per_magnetic_atom": 0}, {"order": "spins opposed in 1/3 of the Sc1–Sc1 pairs at 5.40 Å", "energy_meV_per_magnetic_atom": 0.6}, {"order": "no moments", "energy_meV_per_magnetic_atom": 8.4}]}, "structure": {"cell": {"a": 16, "b": 4.884, "c": 6.411, "beta": 109.18}, "sites": [["Sc", "4i", 0.0931, 0, 0.4358], ["Sc", "4i", 0.1609, 0, 0.9628], ["Sc", "4i", 0.3051, 0, 0.7078], ["Sc", "4i", 0.4746, 0, 0.2143], ["Rh", "2a", 0, 0, 0], ["Ag", "4i", 0.3174, 0, 0.2971]], "relaxed_in": "r²SCAN", "starting_structure": "a calculated one from the Alexandria database"}, "ground_state": {"method": "r²SCAN", "program": "dft", "energy_above_hull_meV_per_atom": 16}, "notes_on_the_results": {"notes": ["By their coarse meshes of k-points, the list's energies can be several meV off.", "The magnetic order is undecided, since the lowest states are too close to rank with confidence. One of them has opposed spins and no net moment, and the values are for another. DFT often gives a metal weak moments that the real one lacks, so this one's may not be real.", "No state is clearly lower than this one, of those found from 13 collinear starts. The list's distances and energies, per magnetic atom, are from rougher runs with fewer k-points, on the structure relaxed from parallel spins. With the full k-points, and relaxed only where that promised a gain, the best other state lies within 0.1 meV per magnetic atom of it. One rougher run, whose opposed spins are slight within the atomic spheres, ended 0.3 meV per magnetic atom below parallel spins, and isn't counted among the other states. The atoms that count as magnetic here are half of the Sc."]}}